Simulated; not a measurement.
{"formula": "Ba4IrSe", "space_group": "C2/m", "property": "plasma frequency and Fermi velocity", "method": {"name": "r²SCAN+rVV10", "program": "The DFT code and BoltzTraP2 26.3.1", "known_error": "In our tests on 28 metals, its plasma frequencies missed the measured ones by 13% in the median and were mostly too high, most of all in the magnets Fe and FeSn, at 1.7 and 2.6 times the measured."}, "notes": ["BoltzTraP2 interpolated the bands from 4122 irreducible k-points. The sums over the Fermi surface are at 300 K, without spin–orbit coupling. The plasma frequency is Drude's, unscreened. All electrons are taken to have one mean free path λ, which isn't calculated. Correlations that make electrons heavier are left out."], "values": {"plasma_frequency_eV": 1.67, "rms_fermi_velocity_1e5_m_per_s": 3.19, "resistivity_times_mean_free_path_1e-16_ohm_m2": 58.6, "lowest_plasma_frequency_eV": 1.17, "highest_plasma_frequency_eV": 1.91, "resistivity_times_mean_free_path_along_best_axis_1e-16_ohm_m2": 45.2, "resistivity_times_mean_free_path_along_worst_axis_1e-16_ohm_m2": 111}, "structure": {"cell": {"a": 15.542, "b": 4.558, "c": 8.062, "beta": 101.07}, "sites": [["Ba", "4i", 0.1102, 0, 0.346], ["Ba", "4i", 0.3895, 0, 0.1174], ["Ir", "2a", 0, 0, 0], ["Se", "2d", 0, 0.5, 0.5]], "relaxed_in": "r²SCAN+rVV10", "starting_structure": "a calculated one from the Alexandria database"}, "ground_state": {"method": "r²SCAN+rVV10", "program": "dft", "energy_above_hull_meV_per_atom": 90, "magnetic_order": "none"}, "notes_on_the_results": {"notes": ["The plasma frequency is 1.91 eV along b, 1.83 at 9° from c and 1.17 at 9° from the normal to the bc plane, with a root mean square of 1.67. On their own k-mesh, these sums have 0.49 states per eV and atom at the Fermi level.", "The resistivity times λ is 45.2 × 10⁻¹⁶ Ω m² along b, 49.9 at 11° from c and 111 at 11° from the normal to the bc plane, with a harmonic mean of 58.6."]}, "run_times": {"this_property": ["r²SCAN+rVV10 single point with band energies, 13 runs (6 atoms, 160 k-points): from 9 s (bands at 80 k-points) to 23 s (bands at 1,031 k-points) on 16 vCPUs (AMD EPYC), summing to 3.3 min.", "BoltzTraP2, band interpolation and Boltzmann transport, 4 runs (6 atoms, 4 bands): from 3 s (80 irreducible k-points) to 13 s (1,602 irreducible k-points) on 4 vCPUs (AMD EPYC), summing to 23 s.", "BoltzTraP2, band interpolation and Boltzmann transport (6 atoms, 4 bands, 4,122 irreducible k-points): 39 s on 32 vCPUs (Intel Xeon).", "Together these used 76 vCPU-minutes."]}}